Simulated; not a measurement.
{"formula": "Zr2CuAu", "space_group": "P4mm", "property": "optical response and colour of a metal", "method": {"name": "r²SCAN", "program": "dft", "known_error": "In our tests on 21 metals, its reflectance near 633 nm missed the measured one by 4 percentage points in the median, but by 19 to 28 in copper, TiN and AuAl₂, and in an earlier test by 38 in VN."}, "notes": ["The spectrum is that of independent particles, without local fields or spin–orbit coupling. The free electrons' damping isn't calculated, but taken as 0.1 eV. The transitions between bands are smeared by 0.1 eV, and their lifetimes, which would smooth peaks and dips, are left out.", "A reflectance is a flat surface's at normal incidence, and the colour is that of its mirror reflection in daylight. They and ε are means over polarisations. The film is free-standing and has that mean ε, and the sunlight is AM1.5G. The sphere is far smaller than the wavelength, and a value for a range is a mean over photon energy. The dip is the lowest clear local minimum from 390 to 750 nm, and its place is only rough.", "r²SCAN puts the filled d bands of Cu and Au too high, so any transitions from them begin too low, in a true metal by some tenths of an eV.", "The lowest plasmon is taken as the first energy at which ε₁ rises through zero with an ε₂ under 2, or under 5 if that zero is sharp. The strongest peak of energy loss can lie far higher. Over 8 eV ε₁ often grazes zero, so the plasmon can be many eV wide, and another zero could have counted. Its energy hasn't been tested against measurement."], "structure": {"cell": {"a": 3.421, "c": 6.383}, "sites": [["Zr", "1a", 0, 0, 0], ["Zr", "1b", 0.5, 0.5, 0.308], ["Cu", "1a", 0, 0, 0.5348], ["Au", "1b", 0.5, 0.5, 0.7569]], "relaxed_in": "r²SCAN", "starting_structure": "a calculated one from the Open Quantum Materials Database"}, "values": {"unscreened_plasma_energy_of_free_electrons_eV": 4.63, "least_unscreened_plasma_energy_over_polarisations_eV": 4.17, "polarisation_of_plasmon_and_onset": "across c", "lowest_plasmon_eV": 13.79, "interband_onset_eV": null, "reflectance_percent": {"450 nm": 60, "550 nm": 56, "633 nm": 53, "650 nm": 52}, "permittivity_at_633_nm": {"ε1": 10, "ε2": 25}, "dip_in_reflectance": {"wavelength_nm": 700, "reflectance_percent": 50}, "interband_ε2": {"0.5 eV": 8.2, "0.75 eV": 9.6, "1 eV": 24, "1.25 eV": 26, "1.5 eV": 24, "2 eV": 25, "3 eV": 16, "5 eV": 9.0}, "colour_CIELAB": {"L*": 79, "a*": 0, "b*": -4, "C*": 4}, "sunlight_absorbed_by_an_opaque_piece_percent": 44, "daylight_through_a_10_nm_film_percent": 17, "width_of_hyperbolic_range_eV": 0.0, "absorption_of_a_small_sphere_in_water_um2_per_um3": {"400 to 700 nm": 11, "700 to 1350 nm": 4.7}, "mean_interband_ε2_from_800_to_2500_nm": 19}, "ground_state": {"method": "r²SCAN", "program": "dft", "energy_above_hull_meV_per_atom": 26, "magnetic_order": "none"}, "notes_on_the_results": {"notes": ["The free electrons' plasma energy is 4.63 eV (4.8 across c and 4.2 along c). The plasmon is given for light polarised across c, where the crystal conducts best. That polarisation's ε₁ first rises through zero at 0.79 eV, but with an ε₂ of 18 that is too damped to count as a plasmon. The lowest zero that is sharp, or has little loss, is the plasmon at 13.79 eV.", "Up to 8 eV, the mean ε₂ of the transitions between bands has local peaks of 27 at 1.2 eV and 27 at 2.2 eV. For light polarised across c, the ε₂ of the transitions between bands is already over 1 at 0.3 eV, the lowest energy that is looked at, so no onset is given. A clear window, in which it stays under 1 just above the plasmon, is looked for only where the plasmon lies under 5 eV.", "Between 0.5 and 5 eV, a small sphere of it in water absorbs with its most prominent peak at 0.74 eV, where its cross-section for each volume is 5.8 μm² per μm³ and ε is −2.0 + 9.2i for the polarisation that absorbs most. By 5 eV that cross-section has risen further, to 57. The sphere's plasmon needs ε₁ near −3.5 and a small ε₂.", "From 3.58 eV to 4.32 eV, ε₁ is negative for one polarisation and positive for another. But to count as hyperbolic it has to be larger in size than ε₂ in both, and no such range is 0.05 eV wide. Within that stretch it comes nearest at 4.04 eV, where ε is −3.3 + 9.5i across c and 3.9 + 12i along c."]}, "run_times": {"this_property": ["r²SCAN single point with independent-particle optics (4 atoms, 810 k-points, 405-point k-mesh for the optics, 65 bands, k·p interpolation between the k-points): 34 s on 4 vCPUs (AMD EPYC)."]}}